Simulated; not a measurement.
{"formula": "InOF", "space_group": "Fddd", "property": "core-level binding energy in X-ray photoemission", "of": {"line": "F 1s"}, "method": {"name": "HSE06 without the valence electrons' spin–orbit coupling, with a core electron taken out of one atom in a supercell of 48 atoms, and the valence electrons relaxed (ΔSCF)", "program": "dft", "known_error": "In our tests without moments, this calculation in HSE06 missed 25 measured lines of B to Ti by 0.45 eV on average, mostly on the low side."}, "notes": ["The hole leaves the supercell charged. The DFT code adds 0.70 eV for its periodic images, with the electrons' permittivity of 3.4 to 3.5 that it gives in r²SCAN.", "Counted from the valence band's top, an energy tells as much of that top as of the atom's charge, and a spectrum that is counted from the Fermi level would lie higher.", "The energies are the calculation's own, with no measured line to set their scale. In the supercell, the DFT code's search for a lower state of the electrons was off. Satellites, vibrations and surfaces are left out.", "The remaining notes are on the crystal's structure and ground state.", "The gap of an oxide of Zn, Cd, In or tetravalent Sn in r²SCAN is often half the real one."], "structure": {"origin_choice": 2, "cell": {"a": 7.06, "b": 8.392, "c": 10.225}, "sites": [["In", "16f", 0.125, 0.4246, 0.125], ["O", "16g", 0.125, 0.125, 0.4884], ["F", "16c", 0, 0, 0]], "relaxed_in": "r²SCAN", "starting_structure": "a measured one from the Crystallography Open Database"}, "values": {"binding_energy_from_the_valence_band_top_eV": 680.64, "counted_from": "the valence band's top"}, "ground_state": {"method": "r²SCAN", "program": "dft", "energy_above_hull_meV_per_atom": 0, "magnetic_order": "none"}, "notes_on_the_results": {"notes": ["The same calculation in plain r²SCAN gives 682.29 eV. Part of that difference is the core's own, and alike in all of the element's crystals."]}, "run_times": {"this_property": ["HSE06 single point (12 atoms, 32 k-points): 11 s on 16 vCPUs (AMD EPYC).", "r²SCAN DFPT permittivity and Born charges with their ground state (12 atoms, 128 k-points, 128-point k-mesh for the field's response in a reduced basis): 2.4 min on 16 vCPUs (AMD EPYC).", "pydefect, image-charge correction: 2 s on 4 vCPUs (AMD EPYC).", "HSE06 ΔSCF core-level binding energy from a ground state and a spin-polarised core-hole run (48 atoms, 8 k-points): 10 min on 16 vCPUs (AMD EPYC).", "r²SCAN single point (12 atoms, 32 k-points): 3 s on 4 vCPUs (Intel Xeon).", "r²SCAN ΔSCF core-level binding energy from a ground state and a spin-polarised core-hole run (48 atoms, 8 k-points): 26 s on 16 vCPUs (AMD EPYC).", "Together these used 3.5 vCPU-hours."]}}